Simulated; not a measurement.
{"material": "RhPb on 6H-SiC(000-1)", "family": "contacts to silicon carbide", "design": {"semiconductor": "6H-SiC", "face": "(000-1)", "contact": "RhPb"}, "name": "RhPb on 6H-SiC(000-1)", "semiconductor": "6H-SiC", "semiconductor_face": "(000-1)", "contact": "RhPb", "contact_structure": "relaxed from COD 1537877", "contact_space_group": "P6/mmm", "spin": "none, so any magnetic order is left out", "terminating_element": null, "segregated_element": null, "method": "Periodic cells of alternating semiconductor and contact, each with two interfaces and its own orientation of the contact, which takes the strain. The learned potential PET-MAD chose each cell's endings and arrangement. Our DFT code then relaxed all but the semiconductor's middle in r²SCAN (PAW, 480 eV). A barrier joins r²SCAN's Fermi level to the bulk's HSE06 band edges through the electrostatic potential in that middle, with spin–orbit coupling in the valence edge. It is the named face's, and the interface energy is the mean of that face's and the opposite one's. The interface energy is against the bulk semiconductor and the strained contact, whose strain energy is the learned potential's, at the chemical potentials given, which are in the middle of any range that is left free, and against the pure element for any added atoms. That with no reservoir has each cell at the potentials that favour it least, of those that the two crystals allow. A relaxation has settled once its forces are under 0.12 eV/Å and the next step promises under 0.03 eV, or once they are under 0.35 eV/Å and two steps have gained under 0.03 eV.", "check_against_measurements": {"summary": "This method failed its comparison with measurements on such contacts. Against 8 published barriers of cleanly laid or reacted contacts on bare 6H-SiC, it was 0.39 eV off (root mean square), and 0.18 eV too high on average. Seven more, on oxygen-covered 3C-SiC, were 0.71 eV too low. Over all 15, the difference between two contacts was 0.51 eV off, which is worse than the 0.41 eV of predicting none, and had the right sign in only 12 of 23 pairs that differ by 0.2 eV or more. Most compounds, and interface energies, are unchecked. The calculated gaps are 0.11 to 0.14 eV under the measured ones in Hara's thesis (Kyoto University). So these values are this method's, and aren't known to be a real contact's.", "properties": {}}, "notes": ["on this polar face the barrier is rough, as the potential's slope in the semiconductor's middle is followed in a straight line to the face", "every interface is clean and at 0 K; the search lets the outer 3 to 4 Å of each crystal mix, which for a reactive metal can take up most or all of the contact, as that may be only 11 Å thick", "the search is short and can miss the lowest arrangement, and the barriers have no image lowering or band bending", "the k-mesh is shifted to leave out the zone's centre, so states at a band's very edge aren't sampled; a negative barrier means that the Fermi level lies in the band, and its size is rough", "VASP supplied the band edges' small steps from the k-mesh to the true extrema, and the spin–orbit shift", "the search could add or remove outer atoms, so the element that meets the contact needn't be the one that usually ends this face"], "electron_barrier_eV": 0.91, "hole_barrier_eV": 2.0, "hse06_band_gap_eV": 2.91, "interface_energy_J_per_m2": 0.45, "interface_energy_with_no_reservoir_J_per_m2": 0.99, "values_are": "means over the cells", "cells_without_a_result": 0, "barrier_standard_error_eV": 0.19, "barrier_standard_error_is": "from the 0.27 eV by which such a contact's cells usually scatter", "chemical_potentials_against_the_elements_eV": {"Si": -0.36, "C": -0.36, "Rh": -0.15, "Pb": -0.15}, "cells": [{"contact_face": "(10-10)", "contact_strains_percent": [3.5, -6.6], "area_angstrom2": 49.2, "formula": "C54Pb18Rh23Si60", "electron_barrier_eV": 1.02, "hole_barrier_eV": 1.88, "interface_energy_J_per_m2": 0.83, "rough_electron_barrier_at_the_opposite_face_eV": 0.7, "k_mesh": [6, 4, 1], "largest_force_eV_per_angstrom": 0.05, "relaxation_settled": true, "thickest_mixed_layer_angstrom": 0.0, "contact_atoms": 41, "contact_atoms_over_3.6_angstrom_from_the_semiconductors": 29, "structure_from_the_learned_potential": {"lattice_angstrom": [[4.615, 2.664, 0.0], [-4.615, 7.993, 0.0], [1.768, -2.575, 41.407]], "species": ["Rh", "Rh", "Pb", "Pb", "Pb", "Pb", "Rh", "Rh", "Rh", "Rh", "Si", "Si", "Si", "Si", "Si", "Si", "C", "C", "C", "C", "C", "C", "Si", "Si", "Si", "Si", "Si", "Si", "C", "C", "C", "C", "C", "C", "Si", "Si", "Si", "Si", "Si", "Si", "C", "C", "C", "C", "C", "C", "Si", "Si", "Si", "Si", "Si", "Si", "C", "C", "C", "C", "C", "C", "Si", "Si", "Si", "Si", "Si", "Si", "C", "C", "C", "C", "C", "C", "Si", "Si", "Si", "Si", "Si", "Si", "C", "C", "C", "C", "C", "C", "Si", "Si", "Si", "Si", "Si", "Si", "C", "C", "C", "C", "C", "C", "Si", "Si", "Si", "Si", "Si", "Si", "C", "C", "C", "C", "C", "C", "Si", "Si", "Si", "Si", "Si", "Si", "C", "C", "C", "C", "C", "C", "Si", "Si", "Si", "Si", "Si", "Si", "Rh", "Rh", "Rh", "Rh", "Rh", "Pb", "Pb", "Pb", "Pb", "Rh", "Rh", "Pb", "Pb", "Rh", "Rh", "Rh", "Rh", "Pb", "Pb", "Pb", "Pb", "Rh", "Rh", "Pb", "Pb", "Rh", "Rh", "Rh", "Rh", "Pb", "Pb"], "cartesian_positions_angstrom": [[-0.76, 2.246, -14.541], [-3.061, 6.24, -14.54], [1.56, 3.557, -14.523], [-0.765, 7.588, -14.525], [1.992, 6.495, -13.047], [1.065, 0.631, -13.047], [3.04, 3.616, -12.042], [0.043, 8.827, -12.042], [-1.578, 6.291, -12.029], [0.032, 3.484, -12.028], [-1.546, 9.767, -10.436], [0.006, 7.103, -10.385], [1.537, 4.45, -10.387], [-1.522, 4.452, -10.366], [-0.012, 1.78, -10.363], [-3.08, 7.099, -10.365], [1.536, 0.89, -9.81], [1.544, 6.223, -9.801], [-0.011, 8.885, -9.745], [3.071, 3.544, -9.744], [0.002, 3.561, -9.731], [-1.532, 6.218, -9.731], [1.54, 0.891, -7.882], [1.541, 6.219, -7.876], [3.076, 3.55, -7.863], [-0.003, 8.884, -7.863], [0.001, 3.553, -7.85], [-1.536, 6.22, -7.85], [-4.612, 7.996, -7.261], [3.074, 5.329, -7.257], [1.538, 7.993, -7.259], [1.54, 2.662, -7.256], [-1.541, 7.998, -7.258], [0.005, 5.332, -7.254], [-3.077, 5.328, -5.35], [-1.539, 7.996, -5.35], [-1.54, 2.666, -5.348], [0.002, 5.331, -5.347], [0.005, 0.003, -5.351], [1.541, 2.663, -5.348], [0.0, 8.883, -4.727], [1.54, 0.889, -4.724], [1.538, 6.218, -4.724], [-1.539, 6.218, -4.727], [3.079, 3.552, -4.727], [0.001, 3.552, -4.727], [0.0, 8.882, -2.831], [1.538, 0.888, -2.831], [1.538, 6.217, -2.831], [-1.538, 6.217, -2.831], [3.077, 3.553, -2.831], [0.0, 3.553, -2.831], [-1.538, 9.77, -2.204], [0.0, 1.776, -2.204], [0.0, 7.105, -2.204], [-3.077, 7.105, -2.204], [1.538, 4.441, -2.204], [-1.538, 4.441, -2.204], [-1.538, 9.77, -0.317], [0.0, 1.776, -0.317], [0.0, 7.105, -0.317], [-3.077, 7.105, -0.317], [1.538, 4.441, -0.317], [-1.538, 4.441, -0.317], [-3.077, 5.329, 0.307], [-1.538, 7.993, 0.307], [-1.538, 2.664, 0.307], [0.0, 5.329, 0.307], [0.0, 0.0, 0.307], [1.538, 2.664, 0.307], [-3.077, 5.329, 2.2], [-1.538, 7.993, 2.2], [-1.538, 2.664, 2.2], [0.0, 5.329, 2.2], [0.0, 0.0, 2.2], [1.538, 2.664, 2.2], [-1.538, 9.77, 2.831], [0.0, 1.776, 2.831], [0.0, 7.105, 2.831], [-3.077, 7.105, 2.831], [1.538, 4.441, 2.831], [-1.538, 4.441, 2.831], [-1.537, 9.767, 4.716], [0.003, 1.777, 4.715], [-0.002, 7.102, 4.719], [-3.077, 7.101, 4.718], [1.539, 4.441, 4.716], [-1.54, 4.439, 4.718], [-0.001, 8.876, 5.352], [1.54, 0.884, 5.346], [1.535, 6.217, 5.352], [-1.54, 6.214, 5.355], [3.079, 3.552, 5.34], [-0.0, 3.554, 5.346], [3.079, 3.551, 7.218], [-3.073, 8.876, 7.229], [-0.0, 3.554, 7.229], [-0.002, 8.875, 7.237], [1.535, 6.215, 7.237], [-1.54, 6.212, 7.242], [1.543, 2.664, 7.839], [-4.615, 7.989, 7.853], [-1.54, 2.662, 7.854], [-1.538, 7.985, 7.879], [1.535, 7.99, 7.881], [-0.003, 5.328, 7.879], [1.549, 2.666, 9.718], [0.003, 0.002, 9.737], [-1.53, 2.658, 9.739], [1.533, 7.985, 9.775], [-1.547, 7.985, 9.775], [-0.008, 5.319, 9.776], [1.536, 0.899, 10.356], [0.013, 3.538, 10.356], [3.083, 3.55, 10.37], [1.54, 6.201, 10.395], [-0.008, 8.883, 10.396], [-1.551, 6.206, 10.431], [1.347, 1.094, 12.214], [0.092, 3.281, 12.216], [3.239, 3.642, 12.245], [1.567, 6.169, 12.265], [-0.029, 8.923, 12.267], [-1.59, 6.185, 12.328], [0.02, 7.11, 13.652], [-1.401, 4.271, 13.648], [-3.159, 7.298, 13.651], [3.023, 1.831, 13.666], [1.572, 4.368, 13.668], [-0.132, 1.681, 15.049], [-2.82, 5.463, 15.608], [1.038, 4.885, 16.661], [-1.38, 9.073, 16.671], [-3.664, 7.718, 16.787], [-1.288, 3.602, 16.784], [-2.379, 5.709, 18.591], [-0.124, 1.686, 18.407], [-2.397, 8.386, 19.253], [-0.066, 4.357, 19.247], [-0.091, 9.707, 19.338], [2.228, 5.695, 19.339], [-0.085, 7.036, 20.206], [2.191, 3.021, 20.179], [-3.61, 7.701, 21.837], [-1.264, 3.637, 21.836], [-1.3, 9.006, 21.825], [1.012, 5.0, 21.824], [-0.162, 6.99, 23.461], [2.193, 3.021, 23.464], [-0.145, 9.688, 24.351], [2.186, 5.654, 24.351], [-2.431, 8.32, 24.364], [-0.143, 4.358, 24.363], [-2.497, 5.64, 25.226], [-0.087, 1.702, 25.242]]}, "structure_relaxed_in_r2scan": {"lattice_angstrom": [[4.615, 2.664, 0.0], [-4.615, 7.993, 0.0], [1.785, -2.547, 41.345]], "species": ["Rh", "Rh", "Pb", "Pb", "Pb", "Pb", "Rh", "Rh", "Rh", "Rh", "Si", "Si", "Si", "Si", "Si", "Si", "C", "C", "C", "C", "C", "C", "Si", "Si", "Si", "Si", "Si", "Si", "C", "C", "C", "C", "C", "C", "Si", "Si", "Si", "Si", "Si", "Si", "C", "C", "C", "C", "C", "C", "Si", "Si", "Si", "Si", "Si", "Si", "C", "C", "C", "C", "C", "C", "Si", "Si", "Si", "Si", "Si", "Si", "C", "C", "C", "C", "C", "C", "Si", "Si", "Si", "Si", "Si", "Si", "C", "C", "C", "C", "C", "C", "Si", "Si", "Si", "Si", "Si", "Si", "C", "C", "C", "C", "C", "C", "Si", "Si", "Si", "Si", "Si", "Si", "C", "C", "C", "C", "C", "C", "Si", "Si", "Si", "Si", "Si", "Si", "C", "C", "C", "C", "C", "C", "Si", "Si", "Si", "Si", "Si", "Si", "Rh", "Rh", "Rh", "Rh", "Rh", "Pb", "Pb", "Pb", "Pb", "Rh", "Rh", "Pb", "Pb", "Rh", "Rh", "Rh", "Rh", "Pb", "Pb", "Pb", "Pb", "Rh", "Rh", "Pb", "Pb", "Rh", "Rh", "Rh", "Rh", "Pb", "Pb"], "cartesian_positions_angstrom": [[-0.8, 2.219, -14.491], [-3.098, 6.202, -14.491], [1.529, 3.54, -14.55], [-0.79, 7.557, -14.55], [1.928, 6.447, -13.055], [1.109, 0.646, -13.068], [3.063, 3.597, -11.985], [0.032, 8.85, -11.984], [-1.577, 6.245, -11.977], [0.002, 3.506, -11.976], [-1.553, 9.762, -10.435], [0.016, 7.102, -10.388], [1.542, 4.458, -10.388], [-1.525, 4.449, -10.371], [-0.003, 1.779, -10.364], [-3.076, 7.104, -10.364], [1.536, 0.888, -9.783], [1.55, 6.224, -9.774], [-0.009, 8.884, -9.734], [3.073, 3.545, -9.734], [0.01, 3.564, -9.722], [-1.525, 6.221, -9.722], [1.541, 0.89, -7.88], [1.541, 6.219, -7.876], [3.076, 3.548, -7.871], [-0.004, 8.884, -7.871], [0.005, 3.556, -7.859], [-1.534, 6.22, -7.859], [-4.612, 7.995, -7.251], [3.078, 5.328, -7.25], [1.538, 7.996, -7.249], [1.54, 2.664, -7.246], [-1.538, 7.996, -7.245], [0.003, 5.332, -7.243], [-3.077, 5.329, -5.352], [-1.538, 7.995, -5.351], [-1.538, 2.665, -5.353], [0.001, 5.33, -5.349], [0.001, 0.002, -5.354], [1.539, 2.664, -5.352], [0.001, 8.883, -4.721], [1.538, 0.889, -4.72], [1.539, 6.217, -4.72], [-1.538, 6.218, -4.72], [3.077, 3.553, -4.721], [0.0, 3.552, -4.72], [0.0, 8.882, -2.831], [1.538, 0.888, -2.831], [1.538, 6.217, -2.831], [-1.538, 6.217, -2.831], [3.077, 3.553, -2.831], [0.0, 3.553, -2.831], [-1.538, 9.77, -2.204], [0.0, 1.776, -2.204], [0.0, 7.105, -2.204], [-3.077, 7.105, -2.204], [1.538, 4.441, -2.204], [-1.538, 4.441, -2.204], [-1.538, 9.77, -0.317], [0.0, 1.776, -0.317], [0.0, 7.105, -0.317], [-3.077, 7.105, -0.317], [1.538, 4.441, -0.317], [-1.538, 4.441, -0.317], [-3.077, 5.329, 0.307], [-1.538, 7.993, 0.307], [-1.538, 2.664, 0.307], [0.0, 5.329, 0.307], [0.0, 0.0, 0.307], [1.538, 2.664, 0.307], [-3.077, 5.329, 2.2], [-1.538, 7.993, 2.2], [-1.538, 2.664, 2.2], [0.0, 5.329, 2.2], [0.0, 0.0, 2.2], [1.538, 2.664, 2.2], [-1.538, 9.77, 2.831], [0.0, 1.776, 2.831], [0.0, 7.105, 2.831], [-3.077, 7.105, 2.831], [1.538, 4.441, 2.831], [-1.538, 4.441, 2.831], [-1.537, 9.768, 4.721], [0.002, 1.777, 4.72], [-0.003, 7.103, 4.724], [-3.078, 7.103, 4.724], [1.538, 4.442, 4.721], [-1.54, 4.44, 4.724], [-0.001, 8.878, 5.351], [1.541, 0.886, 5.346], [1.535, 6.216, 5.351], [-1.541, 6.215, 5.353], [3.079, 3.553, 5.339], [0.0, 3.554, 5.346], [3.079, 3.553, 7.224], [-3.073, 8.876, 7.236], [-0.001, 3.556, 7.236], [-0.004, 8.874, 7.245], [1.531, 6.215, 7.245], [-1.542, 6.213, 7.249], [1.544, 2.666, 7.84], [-4.616, 7.99, 7.849], [-1.539, 2.663, 7.85], [-1.541, 7.985, 7.879], [1.534, 7.989, 7.876], [-0.007, 5.328, 7.879], [1.548, 2.667, 9.726], [0.003, 0.003, 9.739], [-1.532, 2.662, 9.74], [1.53, 7.987, 9.778], [-1.552, 7.982, 9.789], [-0.014, 5.32, 9.789], [1.531, 0.904, 10.363], [0.013, 3.535, 10.363], [3.086, 3.556, 10.367], [1.54, 6.2, 10.386], [-0.013, 8.888, 10.386], [-1.561, 6.201, 10.44], [1.354, 1.087, 12.239], [0.087, 3.291, 12.24], [3.22, 3.63, 12.254], [1.562, 6.175, 12.258], [-0.024, 8.918, 12.258], [-1.597, 6.18, 12.36], [0.041, 7.125, 13.623], [-1.42, 4.232, 13.671], [-3.197, 7.305, 13.672], [3.028, 1.832, 13.673], [1.571, 4.368, 13.672], [-0.254, 1.622, 15.066], [-2.948, 5.395, 15.622], [1.045, 4.78, 16.551], [-1.482, 9.156, 16.549], [-3.737, 7.725, 16.726], [-1.324, 3.547, 16.727], [-2.302, 5.76, 18.544], [-0.091, 1.712, 18.427], [-2.275, 8.481, 19.044], [0.069, 4.424, 19.047], [0.043, 9.783, 19.391], [2.353, 5.782, 19.393], [-0.029, 7.073, 20.122], [2.226, 3.044, 20.128], [-3.61, 7.682, 21.833], [-1.291, 3.665, 21.834], [-1.339, 8.972, 21.766], [0.964, 4.984, 21.767], [-0.153, 6.998, 23.417], [2.174, 3.013, 23.423], [-0.125, 9.714, 24.277], [2.212, 5.665, 24.279], [-2.409, 8.322, 24.366], [-0.134, 4.381, 24.366], [-2.479, 5.655, 25.136], [-0.108, 1.695, 25.145]]}}, {"contact_face": "(0001)", "contact_strains_percent": [-6.6, -6.6], "area_angstrom2": 24.6, "formula": "C27Pb9Rh12Si31", "electron_barrier_eV": 0.79, "hole_barrier_eV": 2.12, "interface_energy_J_per_m2": 0.07, "rough_electron_barrier_at_the_opposite_face_eV": 1.66, "k_mesh": [6, 6, 1], "largest_force_eV_per_angstrom": 0.057, "relaxation_settled": true, "thickest_mixed_layer_angstrom": 0.0, "contact_atoms": 21, "contact_atoms_over_3.6_angstrom_from_the_semiconductors": 15, "structure_from_the_learned_potential": {"lattice_angstrom": [[4.615, 2.664, 0.0], [-4.615, 2.664, 0.0], [0.002, -0.013, 41.94]], "species": ["Pb", "Pb", "Si", "Rh", "Rh", "Rh", "Si", "Si", "Si", "C", "C", "C", "Si", "Si", "Si", "C", "C", "C", "Si", "Si", "Si", "C", "C", "C", "Si", "Si", "Si", "C", "C", "C", "Si", "Si", "Si", "C", "C", "C", "Si", "Si", "Si", "C", "C", "C", "Si", "Si", "Si", "C", "C", "C", "Si", "Si", "Si", "C", "C", "C", "Si", "Si", "Si", "C", "C", "C", "Si", "Si", "Si", "Rh", "Rh", "Rh", "Pb", "Pb", "Pb", "Rh", "Rh", "Rh", "Pb", "Pb", "Pb", "Rh", "Rh", "Rh", "Pb"], "cartesian_positions_angstrom": [[-1.544, 0.899, -15.129], [1.531, 0.897, -15.129], [-0.007, 3.568, -12.746], [-0.004, 1.274, -12.717], [2.622, 2.049, -12.704], [-2.633, 2.048, -12.711], [0.002, 1.736, -10.425], [3.041, 1.8, -10.421], [-3.039, 1.799, -10.423], [0.0, 3.555, -9.83], [-3.076, 3.555, -9.726], [3.078, 3.556, -9.725], [-0.0, 3.555, -7.905], [-3.076, 3.555, -7.86], [3.078, 3.554, -7.859], [1.531, 2.671, -7.246], [-1.531, 2.67, -7.246], [0.001, 5.323, -7.245], [-1.533, 2.668, -5.354], [0.001, -0.004, -5.354], [1.535, 2.668, -5.354], [1.539, 0.889, -4.72], [-1.538, 0.889, -4.72], [0.0, 3.554, -4.712], [1.538, 0.888, -2.831], [-1.538, 0.888, -2.831], [0.0, 3.553, -2.831], [0.0, 1.776, -2.204], [1.538, 4.441, -2.204], [-1.538, 4.441, -2.204], [0.0, 1.776, -0.317], [1.538, 4.441, -0.317], [-1.538, 4.441, -0.317], [-1.538, 2.664, 0.307], [0.0, 0.0, 0.307], [1.538, 2.664, 0.307], [-1.538, 2.664, 2.2], [0.0, 0.0, 2.2], [1.538, 2.664, 2.2], [0.0, 1.776, 2.831], [1.538, 4.441, 2.831], [-1.538, 4.441, 2.831], [0.001, 1.774, 4.715], [1.538, 4.438, 4.715], [-1.538, 4.439, 4.715], [1.539, 0.885, 5.349], [-1.538, 0.886, 5.348], [-0.0, 3.55, 5.348], [-0.0, 3.549, 7.227], [1.538, 0.884, 7.227], [-1.538, 0.884, 7.227], [-0.0, -0.004, 7.865], [-1.538, 2.66, 7.864], [1.538, 2.66, 7.865], [0.001, -0.002, 9.747], [-1.539, 2.66, 9.746], [1.541, 2.66, 9.747], [-1.538, 0.884, 10.383], [-3.076, 3.548, 10.383], [0.0, 3.548, 10.385], [0.003, 3.549, 12.253], [-1.536, 0.886, 12.255], [1.542, 0.886, 12.255], [-1.528, 4.435, 13.664], [1.534, 4.434, 13.665], [0.003, 1.78, 13.666], [0.003, 3.556, 15.916], [-1.536, 0.891, 17.323], [1.54, 0.89, 17.324], [-2.307, 2.221, 19.783], [0.001, 0.888, 19.793], [2.307, 2.221, 19.79], [0.0, 3.552, 19.527], [-1.542, 0.885, 22.099], [1.54, 0.885, 22.099], [-2.312, 2.218, 24.419], [-0.004, 0.887, 24.409], [2.305, 2.218, 24.432], [-0.004, 3.549, 24.539]]}, "structure_relaxed_in_r2scan": {"lattice_angstrom": [[4.615, 2.664, 0.0], [-4.615, 2.664, 0.0], [0.004, -0.019, 41.982]], "species": ["Pb", "Pb", "Si", "Rh", "Rh", "Rh", "Si", "Si", "Si", "C", "C", "C", "Si", "Si", "Si", "C", "C", "C", "Si", "Si", "Si", "C", "C", "C", "Si", "Si", "Si", "C", "C", "C", "Si", "Si", "Si", "C", "C", "C", "Si", "Si", "Si", "C", "C", "C", "Si", "Si", "Si", "C", "C", "C", "Si", "Si", "Si", "C", "C", "C", "Si", "Si", "Si", "C", "C", "C", "Si", "Si", "Si", "Rh", "Rh", "Rh", "Pb", "Pb", "Pb", "Rh", "Rh", "Rh", "Pb", "Pb", "Pb", "Rh", "Rh", "Rh", "Pb"], "cartesian_positions_angstrom": [[-1.544, 0.895, -15.143], [1.532, 0.891, -15.143], [-0.006, 3.557, -12.717], [-0.005, 1.278, -12.71], [2.634, 2.033, -12.709], [-2.645, 2.031, -12.715], [0.001, 1.744, -10.413], [3.045, 1.796, -10.413], [-3.045, 1.795, -10.415], [-0.0, 3.555, -9.814], [-3.077, 3.553, -9.731], [3.078, 3.555, -9.731], [0.0, 3.554, -7.896], [-3.077, 3.554, -7.859], [3.076, 3.554, -7.859], [1.533, 2.669, -7.241], [-1.533, 2.669, -7.241], [-0.0, 5.324, -7.241], [-1.535, 2.667, -5.352], [0.0, -0.003, -5.352], [1.535, 2.667, -5.351], [1.539, 0.889, -4.716], [-1.538, 0.889, -4.716], [0.0, 3.554, -4.711], [1.538, 0.888, -2.831], [-1.538, 0.888, -2.831], [0.0, 3.553, -2.831], [0.0, 1.776, -2.204], [1.538, 4.441, -2.204], [-1.538, 4.441, -2.204], [0.0, 1.776, -0.317], [1.538, 4.441, -0.317], [-1.538, 4.441, -0.317], [-1.538, 2.664, 0.307], [0.0, 0.0, 0.307], [1.538, 2.664, 0.307], [-1.538, 2.664, 2.2], [0.0, 0.0, 2.2], [1.538, 2.664, 2.2], [0.0, 1.776, 2.831], [1.538, 4.441, 2.831], [-1.538, 4.441, 2.831], [0.0, 1.776, 4.715], [1.539, 4.441, 4.715], [-1.537, 4.441, 4.715], [1.539, 0.888, 5.345], [-1.538, 0.888, 5.345], [0.001, 3.552, 5.345], [0.0, 3.552, 7.229], [1.54, 0.888, 7.228], [-1.538, 0.887, 7.228], [0.001, 0.0, 7.856], [-1.538, 2.663, 7.857], [1.539, 2.664, 7.856], [0.001, 0.003, 9.746], [-1.541, 2.661, 9.748], [1.543, 2.66, 9.748], [-1.538, 0.886, 10.38], [-3.076, 3.55, 10.38], [0.001, 3.552, 10.369], [0.001, 3.554, 12.231], [-1.535, 0.888, 12.265], [1.538, 0.888, 12.265], [-1.512, 4.424, 13.665], [1.514, 4.424, 13.666], [0.001, 1.81, 13.658], [0.001, 3.534, 15.899], [-1.528, 0.879, 17.34], [1.529, 0.881, 17.341], [-2.304, 2.223, 19.772], [0.0, 0.882, 19.855], [2.305, 2.223, 19.786], [0.001, 3.551, 19.542], [-1.544, 0.883, 22.127], [1.542, 0.885, 22.126], [-2.317, 2.212, 24.438], [-0.002, 0.894, 24.455], [2.313, 2.212, 24.46], [-0.002, 3.55, 24.496]]}}], "notes_on_the_results": {"notes": ["the search could add or remove atoms at the chemical potentials given, as if from a reservoir, and the interface energy includes what that gained; had the two crystals been their only source, with pure elements left over, the same cells would give 0.99 J/m², or less if those elements reacted in turn"]}, "run_times": ["structure search with the learned potential PET-MAD, 2 runs (79 to 155 atoms): 328 to 774 s each on 16 vCPUs (AMD EPYC).", "r²SCAN relaxation in our DFT code, 2 runs (79 to 155 atoms): 119 to 390 s each on 16 vCPUs (Intel Xeon).", "r²SCAN single point in our DFT code (155 atoms): 1,052 s on 16 vCPUs (Intel Xeon).", "r²SCAN single point in our DFT code (79 atoms): 88 s on 16 vCPUs (Intel Xeon)."]}